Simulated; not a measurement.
{"formula": "K3Ba2NpS6", "space_group": "C2/m", "property": "electric field gradients and quadrupole couplings", "method": {"name": "r²SCAN+rVV10", "program": "dft", "known_error": "In our tests on 74 crystals, none a known magnet or with a U, 83 quadrupole couplings lay typically 10% from the measured ones, but small ones can be far off, and in four salts with nearly degenerate d orbitals Fe's Mössbauer splittings were mostly 1.6 to 3 times too large."}, "notes": ["The gradients are for atoms at rest. Vzz is the tensor's principal value of largest size. A coupling is the size of eQVzz/h, for the isotope's tabulated quadrupole moment Q (Stone, IAEA, INDC(NDS)-0833, 2021). A site's number counts its element's sites in the structure's order.", "Spin–orbit coupling is left out, which can move the gradients at and beside Np. In our tests it moved some heavy elements' by next to nothing, and Bi's in Bi₂Se₃ by over half.", "The gradients are those of the magnetic state, whose order, uneven filling of the orbitals or slight distortion can give a site a gradient or an asymmetry that the structure's symmetry forbids. Where it makes a site's atoms differ, the largest is given. An NQR line leaves out the hyperfine field of that order, which would split it.", "The remaining notes are on the crystal's structure and ground state.", "A partly filled 5f shell has several states in r²SCAN, and a calculation can end in one that is up to 0.1 eV per atom above the lowest, with another gap and another ranking of the magnetic orders.", "The ground state's moments on neptunium are the spins alone, without the orbital moments that spin–orbit coupling brings. The real moments on neptunium, and their order, may be quite different, or they may vanish.", "r²SCAN puts the filled 5f levels of neptunium too high and the empty ones too low, so the real gap may be much wider than r²SCAN's.", "r²SCAN+rVV10 can choose the wrong magnetic order, or give one to a crystal that really has none."], "caution": "Some of these results are doubtful; see the notes after them.", "values": {"sites": {"K1": {"Vzz_1e21_V_per_m2": 2.98, "asymmetry": 0.91, "Vzz_axis": "at 89° to its shortest bond (to S)", "isotope": "39K", "quadrupole_coupling_size_MHz": 4.34, "highest_NQR_line_MHz": 2.45}, "K2": {"Vzz_1e21_V_per_m2": -1.62, "asymmetry": 0.31, "Vzz_axis": "at 15° to its shortest bond (to S)", "isotope": "39K", "quadrupole_coupling_size_MHz": 2.36, "highest_NQR_line_MHz": 1.2}, "Ba": {"Vzz_1e21_V_per_m2": 7.55, "asymmetry": 0.0, "isotope": "137Ba", "quadrupole_coupling_size_MHz": 43.1, "highest_NQR_line_MHz": 21.6}, "Np": {"Vzz_1e21_V_per_m2": null}, "S1": {"Vzz_1e21_V_per_m2": 2.76, "asymmetry": 0.12, "isotope": "33S", "quadrupole_coupling_size_MHz": 4.63, "highest_NQR_line_MHz": 2.32}, "S2": {"Vzz_1e21_V_per_m2": 2.64, "asymmetry": 0.14, "isotope": "33S", "quadrupole_coupling_size_MHz": 4.43, "highest_NQR_line_MHz": 2.22}}}, "structure": {"cell": {"a": 7.585, "b": 13.115, "c": 7.646, "beta": 109.63}, "sites": [["K", "2a", 0, 0, 0], ["K", "4g", 0, 0.3293, 0], ["Ba", "4h", 0, 0.1671, 0.5], ["Np", "2d", 0, 0.5, 0.5], ["S", "4i", 0.2882, 0, 0.71], ["S", "8j", 0.2163, 0.356, 0.7153]], "relaxed_in": "r²SCAN+rVV10", "starting_structure": "a calculated one from the Alexandria database"}, "ground_state": {"method": "r²SCAN+rVV10", "program": "dft", "energy_above_hull_meV_per_atom": 31, "magnetic_order": "antiferromagnetic", "kind_of_order_is_decided_in_this_method": false}, "notes_on_the_results": {"notes": ["In 10²¹ V/m², Vzz comes out as +6.97 (asymmetry 0.22) at Np. That isn't given as a value, since the f shell may be partly filled, and this calculation can't be relied on for which of its orbitals are filled.", "Where the asymmetry is near 1, Vzz's sign and axis say little.", "The remaining notes are on the crystal's structure and ground state.", "The magnetic order is undecided, since the lowest states are too close to rank with confidence. The spins lie 7.6 Å or more apart and hardly couple, so they would be paramagnetic at all but the lowest temperatures.", "The gap depends on the order: in r²SCAN+rVV10 and on the same k-points, another state, with a net moment of 2.0 μB per formula unit, has a gap that is 0.14 eV narrower."]}, "run_times": {"this_property": ["r²SCAN+rVV10 single point with electric field gradients (24 atoms, 75 k-points, spin-polarised): 2.3 min on 16 vCPUs (AMD EPYC)."]}}